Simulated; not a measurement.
{"formula": "NiCd", "space_group": "Fd-3m", "property": "magnetocrystalline anisotropy and orbital moments", "method": {"name": "r²SCAN with spin–orbit coupling, by second variation with a local stand-in for r²SCAN's exchange–correlation kernel in the spins' response", "program": "dft", "known_error": "We haven't tested its orbital moments against measurements."}, "notes": ["Orbital moments are means over a site's atoms, within atomic spheres, in second variation, and positive where parallel to the atom's spin.", "The finest k-mesh has 125 points, with 199 empty bands and a smearing of 0.1 eV.", "An element's sites are numbered as they come in the structure.", "The remaining notes are on the crystal's structure and ground state.", "r²SCAN can give a metal moments that are too large, or that the real one lacks, and can choose the wrong order."], "caution": "The crystal's structure or ground state is in some doubt; see the notes after the results.", "values": {"anisotropy_constant_MJ_per_m3": null, "spin_magnetisation_T": 0.2, "orbital_moments_μB": {"spins along a": {"Ni1": 0.05, "Ni2": 0.03}}}, "structure": {"origin_choice": 2, "cell": {"a": 11.349}, "sites": [["Ni", "16c", 0, 0, 0], ["Ni", "32e", 0.202, 0.202, 0.202], ["Cd", "48f", 0.4268, 0.125, 0.125]], "relaxed_in": "r²SCAN", "starting_structure": "a measured one from the Crystallography Open Database"}, "ground_state": {"method": "r²SCAN", "program": "dft", "energy_above_hull_meV_per_atom": 15, "magnetic_order": "ferromagnetic"}, "notes_on_the_results": {"notes": ["Spin–orbit coupling is added to the collinear state by second variation. In r²SCAN the spin moments within atomic spheres are Ni1 0.67, Ni2 0.54 μB.", "The crystal and its order are cubic, so to second order in the coupling no direction is favoured. The fourth-order constant that is left isn't calculated. In a metal it is usually some hundredths of a MJ/m³, but can be much more where an atom has a large orbital moment.", "The remaining notes are on the crystal's structure and ground state.", "Learned potentials relaxed some other structures of this formula and put them higher, and DFT didn't calculate them, so one may still be lower."]}, "run_times": {"this_property": ["r²SCAN single point with force-theorem magnetic anisotropy (24 atoms, 5×5×5 k-mesh, spin-polarised): 1.9 min on 16 vCPUs (Intel Xeon)."]}}